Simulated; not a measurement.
{"film": "amorphous In–Ga oxide (In:Ga = 1:5)", "defect": "one added H", "method": "Plane-wave PAW DFT in VASP 6.6.1, with the potentials In_d, Ga_d_GW, Zn, O and H, at 450 eV, in a periodic amorphous cell of about 72 metal atoms, made self-consistent at the one k-point (¼, ¼, ¼). Each run begins with a rough one in PBEsol, which in a charged cell gives a BRMIX warning, as it starts from neutral atoms. Every run is a single point at a structure that r²SCAN relaxed in our DFT code, in a cell that a learned potential had quenched. A defect's structure is a minimum from a search about one site. It needn't be the lowest there, nor its charge the stable one. The cell has one defect for about 100 O, and a uniform background cancels any charge. Its O are matched to the perfect film's by the least movement, which also names any vacant site, and a distance from the defect is from the nearest of that site and its H. r²SCAN and LAK are meta-GGAs, and HSE06 is a screened hybrid. A quadrupole coupling, as NMR sees it, is C_Q = eQV_zz/h, where V_zz is the largest principal value in size of the electric field gradient at the nucleus, with the atoms at rest and no spin. η is that tensor's asymmetry, from 0 to 1, and near 1 the sign of C_Q means little. Q is 2.85783 for ²H, −25.58 for ¹⁷O, 772 for ¹¹⁵In, 107 for ⁷¹Ga and 122 for ⁶⁷Zn, in mb (Pyykkö, Mol. Phys. 116, 1328, 2018), the last good to 8%. The cores are frozen, so their polarisation is left out. The atoms described are any H, any hydroxyl's O, the nearest metal to any H on metal and, where electrons are trapped, the nearby metal or pair of metals whose spheres gain most s electrons in r²SCAN. Beside an H, those must also match the metals that hold the electrons in our DFT code. If that leaves no O or no metal, the most changed one is added, which is that within 4 Å whose 1s level the defect moves most, up or down. In, Ga and Zn count as bonded to O within 2.65, 2.35 and 2.5 Å, and to H within 2.45, 2.2 and 2.25, and H to O within 1.3.", "film's_making": "The film is modelled by 8 cubic, periodic and stoichiometric cells of 180 atoms, with no surface and no hydrogen of their own. A learned potential cooled each from a melt, at 10 K/ps from 1,900 to 700 K, at no pressure. r²SCAN relaxed the cells to zero pressure, though a cube keeps a shear stress of about 1 GPa, and aged them: it put a vacancy (neutral, and +2) or a proton at each O, or a hydride beside each metal atom, relaxed, undid that and relaxed again, and kept any form that was over 0.04 eV lower with no O–O or metal–metal bond. A wider search can still find lower ones. A sputtered or ALD film isn't made so, and its structure may differ.", "known_errors": "Against PySCF's r²SCAN with all electrons in 11 small molecules, the gradients at In, Ga and Zn were on average 10 to 12% too small with the usual potentials, and 2 to 4% with semicore ones, which free the next s and p shells. With either they were about 4% too small at O, and 3% too large at H. In four cells of amorphous InGaZnO₄, semicore potentials raised In's by 10%, Ga's by 9% and Zn's by 4%. No value here is corrected for that. In five defects' cells with the usual potentials, a cutoff of 600 eV or four k-points moved an element's in r²SCAN by under 1% on average. No larger cell was tried, and no second code has repeated a film.", "lab_check": "Against seven measured couplings of Zn, Ga and O in crystalline oxides and hydroxides, r²SCAN's median miss was 20%, which misses our bar of 15%, LAK's 20% and HSE06's 18%. r²SCAN's were 20 to 26% too small at three Ga, 43% at the one Zn, and up to 17% too large at three O. With semicore potentials, which we tried afterwards, its median miss was 18%. We found none at In or H, or in a film.", "series": "Quadrupole couplings: added H atoms in amorphous In–Ga oxide (In:Ga = 1:5)", "cell": {"name": "cell 3, site 161", "atoms_with_no_defect": "In12 Ga60 O108", "side_Å": 13.06, "film's_density_g/cm³": 5.5}, "charge": "+1", "hydrogen_is": "a hydroxyl", "atoms_within_4_Å_of_the_defect_or_described_below,_by_their_numbers_in_this_cell,_xyz_in_Å": "H 180: 0.00 0.00 0.00; O 83: -0.87 0.53 0.08; O 177: 1.37 -0.69 -0.16; Ga 24: -1.24 1.35 -1.54; Ga 48: 1.72 0.08 -1.77; In 11: -0.91 0.87 2.17; O 148: 0.21 -1.04 2.40; O 169: -0.79 -2.51 -0.28; Ga 16: 1.06 -2.43 0.24; O 113: 0.05 0.54 -2.61; O 130: 1.34 1.43 1.81; O 170: 2.49 1.69 -1.28; Ga 54: 1.76 -0.06 2.80; Ga 32: 2.54 2.06 0.56; Ga 46: -2.32 -2.37 0.77; O 73: -0.83 3.14 -1.66; O 81: -3.09 1.26 -1.54; Ga 21: -1.23 -2.77 -2.11; O 161: -3.57 -1.02 0.46; O 156: -1.30 2.91 1.99; O 80: -2.51 -0.29 2.94; O 179: 0.14 -2.30 -3.23; O 109: -2.72 -1.71 -2.34", "nuclei": [{"nucleus": "²H of atom 180", "is": "a hydroxyl's H", "neighbours_(and_how_many_O_each_metal_has)": "nearest O at 1.019 and 1.54 Å; its O has Ga at 1.85 Å (4 O), In at 2.12 Å (6 O)", "C_Q_MHz": {"r²SCAN": 0.148, "LAK": 0.144, "HSE06": 0.148}, "η": {"r²SCAN": 0.21, "LAK": 0.23, "HSE06": 0.21}}, {"nucleus": "¹⁷O of atom 83", "is": "a hydroxyl's O", "neighbours_(and_how_many_O_each_metal_has)": "Ga at 1.85 Å (4 O), In at 2.12 Å (6 O); H at 1.019 Å", "from_the_defect_Å": 1.02, "in_the_perfect_film": "Ga at 1.86 Å (4 O), Ga at 1.99 Å (4 O), In at 2.09 Å (6 O)", "moved_from_there_Å": 0.61, "in_the_perfect_film_in_r²SCAN": {"C_Q_MHz": 6.99, "η": 0.68}, "C_Q_MHz": {"r²SCAN": 6.32, "LAK": 6.1, "HSE06": 6.5}, "η": {"r²SCAN": 0.3, "LAK": 0.37, "HSE06": 0.29}}, {"nucleus": "¹¹⁵In of atom 11", "is": "the most changed metal within 4 Å", "neighbours": "O at 2.08, 2.12, 2.13, 2.17, 2.23 and 2.35 Å; nearest metal Ga at 2.90 Å", "from_the_defect_Å": 2.51, "in_the_perfect_film": "O at 2.08, 2.09, 2.14, 2.17, 2.23 and 2.26 Å; nearest metal Ga at 2.85 Å", "moved_from_there_Å": 0.09, "in_the_perfect_film_in_r²SCAN": {"C_Q_MHz": 138, "η": 0.9}, "C_Q_MHz": {"r²SCAN": 197, "LAK": 195, "HSE06": 204}, "η": {"r²SCAN": 0.3, "LAK": 0.31, "HSE06": 0.31}}], "other_atoms_within_4_Å": {"columns": "the atom (and its neighbours), its distance from the defect in Å, C_Q in MHz in the perfect film in r²SCAN, the same here in r²SCAN, LAK and HSE06, and η here in r²SCAN", "rows": ["O 177 (Ga2) 1.54 5.43 -4.96 -4.65 -5.19 0.34", "Ga 24 (4 O) 2.40 21.3 17.1 17.0 17.6 0.14", "Ga 48 (4 O) 2.47 14.3 12.0 12.1 12.7 0.40", "O 148 (InGa2) 2.62 -3.63 -3.86 -3.69 -3.98 0.70", "O 169 (Ga3) 2.65 7.50 7.42 7.06 7.59 0.07", "Ga 16 (4 O) 2.66 17.9 -19.0 -19.0 -19.7 0.72", "O 113 (InGa2) 2.67 6.77 6.61 6.21 6.81 0.29", "O 130 (InGa2) 2.67 6.10 5.99 5.65 6.17 0.57", "O 170 (Ga3) 3.27 5.72 5.88 5.53 6.05 0.29", "Ga 54 (4 O) 3.31 16.5 16.4 16.3 17.0 0.35", "Ga 32 (4 O) 3.32 -16.0 15.8 15.8 16.4 0.98", "Ga 46 (4 O) 3.40 30.3 17.8 17.8 18.5 0.34", "O 73 (Ga3) 3.65 5.01 4.89 4.46 5.15 0.30", "O 81 (Ga3) 3.68 7.01 6.86 6.47 7.03 0.27", "Ga 21 (4 O) 3.69 12.7 11.7 11.6 11.9 0.70", "O 161 (Ga3) 3.74 7.27 6.56 6.24 6.71 0.34", "O 156 (InGa2) 3.76 5.40 5.36 5.09 5.51 0.87", "O 80 (InGa2) 3.88 4.52 4.29 4.03 4.48 0.75", "O 179 (InGa2) 3.97 5.86 6.02 5.63 6.23 0.31", "O 109 (Ga3) 3.98 4.46 4.65 4.35 4.81 0.27"]}, "run_times": ["r²SCAN ground state, with core levels and field gradients, in VASP, 2 runs (180 to 181 atoms): 642 to 688 s each on 16 vCPUs (AMD EPYC, Intel Xeon).", "LAK ground state, with core levels and field gradients, in VASP (181 atoms): 761 s on 16 vCPUs (Intel Xeon).", "HSE06 ground state, with core levels and field gradients, in VASP (181 atoms): 3,172 s on 16 vCPUs (AMD EPYC)."]}